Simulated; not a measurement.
{"formula": "Tl2ReOCl5", "space_group": "I4mm", "property": "refractive index and optical absorption", "method": {"name": "r²SCAN+rVV10 by independent particles, moved to HSE06's gap, without excitons, local fields, phonons or spin–orbit coupling", "program": "dft", "known_error": "In our tests on 54 crystals with direct gaps over 1.2 eV, it missed the refractive index measured below the gap by 3% on average, while Abbe numbers were about a quarter too high, and absorption near the edge was often only half the measured."}, "notes": ["The onsets share the error of HSE06's gap. We have no test on such crystals, and in our tests on other compounds of early transition metals HSE06 was usually wider than the measured gap, mostly an edge of absorption, by 0.4 to 1.0 eV.", "In our tests on five halides of Tl or Pb, HSE06's gap with the coupling was 0.4 to 1.0 eV narrower than the measured one.", "Coordinates of k are in the reciprocal axes of the conventional cell."], "caution": "Some of these results are doubtful; see the notes after them.", "values": {"refractive_index_at_long_wavelengths": 2.07, "electronic_permittivity": 4.3, "refractive_index_at_589_nm": 2.15, "refractive_index_at_589_nm_by_polarisation": {"across c": 2.12, "along c": 2.21}, "birefringence_at_long_wavelengths": 0.08, "birefringence_at_589_nm": 0.092, "abbe_number": null, "onset_of_direct_absorption_at_1_per_μm_eV": 2.49, "onset_above_band_gap_eV": 0.54, "onset_of_direct_absorption_at_10_per_μm_eV": 4.2, "direct_absorption_at_589_nm_per_μm": 0, "efficiency_of_an_ideal_solar_cell_0.5_μm_thick_by_direct_absorption_percent": 4.2}, "structure": {"cell": {"a": 7.042, "c": 8.934}, "sites": [["Tl", "4b", 0, 0.5, 0], ["Re", "2a", 0, 0, 0.2284], ["O", "2a", 0, 0, 0.0406], ["Cl", "2a", 0, 0, 0.5014], ["Cl", "8c", 0.2383, 0.2383, 0.2527]], "relaxed_in": "r²SCAN+rVV10", "starting_structure": "a calculated one from the Alexandria database"}, "ground_state": {"method": "r²SCAN+rVV10", "program": "dft", "energy_above_hull_meV_per_atom": 68, "magnetic_order": "none"}, "notes_on_the_results": {"notes": ["Every transition is moved up by 1.23 eV, which makes the least direct gap 2.30 eV, as in HSE06. The band gap in HSE06 is 1.95 eV, and without phonons nothing is absorbed between the two.", "The transition across r²SCAN+rVV10's least direct gap, at the zone-boundary point k = (0.5, 0.5, 0), is forbidden or nearly so: its Kane energy 2|p|²/m is under 0.01 eV. No transition at that point up to 3.0 eV higher has a mean Kane energy of 1 eV.", "The polarisations' onsets lie close together: their spread, from where one reaches 1 per μm to where all do, is 0.07 eV.", "Up to 9 eV, the mean ε₂, smoothed by 0.1 eV, has peaks of 0.25 at 2.6 eV, 3.0 at 4.4 eV, 2.3 at 5.1 eV and 7.3 at 8.3 eV.", "The mean index rises by 0.0868 from 656 to 486 nm, for an Abbe number of 13.2, which doesn't count, since the crystal absorbs at or near those wavelengths.", "Sunlight (AM1.5G) offers 15.8 mA/cm² above the band gap of 1.95 eV, of which a film 500 nm thick on a mirror, with no reflection at its front, absorbs 2.9 by direct transitions. With only the radiative loss of a perfect absorber with that gap, a film's efficiency would be 4.2%. With so indirect a gap a real film also absorbs with a phonon's help, as silicon does, and could be far more efficient. That is as uncertain as the absorption near the edge.", "The shift exceeds the gap that it corrects, so the strength of the absorption near the edge is uncertain. If p, d or f levels of Tl and Re form a band edge, spin–orbit coupling mixes them, which can brighten a weak or forbidden transition, though not one that parity forbids.", "Spin–orbit coupling, which is left out, narrows the band gap by 0.08 eV, but hardly changes the least direct one.", "The remaining notes are on the crystal's structure and ground state.", "At its size, the gap in r²SCAN+rVV10 is typically 20 to 40% too narrow, by our tests, and can be under half the real one."]}, "run_times": {"this_property": ["HSE06 single point with band energies (9 atoms, 75 k-points, bands at 4 k-points): 17 s on 16 vCPUs (AMD EPYC).", "r²SCAN+rVV10 single point with independent-particle optics (9 atoms, 144 k-points, 72-point k-mesh for the optics, 87 bands, k·p interpolation between the k-points): 52 s on 4 vCPUs (Intel Xeon).", "r²SCAN+rVV10 single point with independent-particle optics (9 atoms, 144 k-points, 1 k-point for the optics, 19 empty bands): 44 s on 4 vCPUs (Intel Xeon).", "Together these used 11 vCPU-minutes."]}}